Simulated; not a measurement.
{"formula": "GeO2", "space_group": "C2/c", "property": "Bader charges", "method": {"name": "r²SCAN, with Bader's analysis of the density", "program": "our DFT code", "known_error": "In our tests on over 100 crystals, our DFT code's and VASP's mean charges of an element differed by 0.01 e in the median, and by about 0.3 e at most, in perchlorates, where our DFT code's match a calculation with all the electrons."}, "notes": ["Sites are numbered by element in the order of the structure's list, and are given only where an element's atoms differ by 0.05 e or more.", "A Bader charge is not an oxidation state: in a salt it's usually smaller, and in an alloy it also counts how the atoms share the space.", "Our own script averages the atoms' charges, and gives any maximum of the density on a bond between two like atoms of a non-metal or metalloid to those atoms.", "The remaining notes are on the crystal's structure and ground state.", "The gap in r²SCAN is typically 20 to 30% too narrow, by our tests."], "structure": {"cell": {"a": 7.394, "b": 13.134, "c": 7.362, "beta": 118.06}, "sites": [["Ge", "8f", 0.1822, 0.1379, 0.0685], ["Ge", "8f", 0.2132, 0.4094, 0.4523], ["O", "4c", 0.25, 0.25, 0], ["O", "4e", 0, 0.3542, 0.25], ["O", "8f", 0.0758, 0.1095, 0.5907], ["O", "8f", 0.1753, 0.4597, 0.9668], ["O", "8f", 0.2445, 0.1548, 0.3258]], "relaxed_in": "r²SCAN", "starting_structure": "a calculated one from the Alexandria database"}, "values": {"mean_charges_e": {"Ge": 2.58, "O": -1.29}, "charges_of_unlike_sites_e": {"O1": -1.32, "O2": -1.27, "O3": -1.29, "O4": -1.28, "O5": -1.3}, "mean_basin_volumes_Å3": {"Ge": 7.6, "O": 15.9}}, "ground_state": {"method": "r²SCAN", "program": "our DFT code", "energy_above_hull_meV_per_atom": 89, "magnetic_order": "none"}, "notes_on_the_results": {"notes": ["The remaining notes are on the crystal's structure and ground state.", "The crystal lies 89 meV per atom above another structure of this formula, one from the Materials Project in space group P4_2/mnm."]}, "run_times": {"this_property": ["Our DFT code, r²SCAN single point with Bader charges (24 atoms, 5×5×5 k-mesh): 23 s on 16 vCPUs (Intel Xeon)."]}}